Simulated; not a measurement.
{"series": "B (between the sites) paired with another guest in Cu", "what_changes": "the other guest", "about": "These values are gathered from the members' own records, and the series may have further members that aren't given here. A pair of members is compared in the methods that have both. The methods disagree on it if two put it in opposite orders, each by more than any stated margin, and it's otherwise too close to tell if one is within that margin. Signs are counted likewise. A percentage is null where the mean size is within the margin. Agreement between methods doesn't show that they're right.", "quantities": [{"quantity": "the greatest binding energy among the forms calculated, positive where the two attract, in eV", "methods_and_checks": ["Plane-wave PAW DFT in VASP 6.6.1, at 0 K and with no zero-point energy, in one periodic supercell of the ideal crystal. The learned potential PET-MAD proposed starts, and r²SCAN relaxed them. PBEsol and RPBE are single points on those structures, scaled to each one's own volume, and might themselves prefer others. All three share r²SCAN's corrections for a denser k-mesh and for elastic images. Against five measured pairs of substitutional metals in Cu and Ag, r²SCAN's mean error is 0.03 eV (29%), and it missed our mark on their differences, so close members may be out of order. It binds six measured pairs with interstitial guests in Nb and Ta 8 to 80% too weakly, which met our mark for two interstitials, and missed it for an interstitial with a substitutional guest. Compounds haven't been checked. In three tests in Al and Cu, a larger cell moved r²SCAN's values by 0.001 to 0.08 eV (2 to 60%)."], "members": [{"member": "Ag (in place of Cu)", "note": "r²SCAN's are 2.93 Å apart. Its own record lists doubts.", "r²SCAN": 0.106, "PBEsol": 0.1, "RPBE": 0.08}, {"member": "Al (in place of Cu)", "note": "r²SCAN's are 4.06 Å apart. Its own record lists doubts.", "r²SCAN": 0.008, "PBEsol": 0.002, "RPBE": 0.021}, {"member": "B (between the sites)", "note": "r²SCAN's are 1.75 Å apart. Its own record lists doubts.", "r²SCAN": 0.363, "PBEsol": 0.365, "RPBE": 0.375}, {"member": "C (between the sites)", "note": "r²SCAN's are 1.56 Å apart. Its own record lists doubts.", "r²SCAN": 0.306, "PBEsol": 0.298, "RPBE": 0.33}, {"member": "Cl (in place of Cu)", "note": "r²SCAN's are 3.39 Å apart. Its own record lists doubts.", "r²SCAN": 0.144, "PBEsol": 0.109, "RPBE": 0.129}, {"member": "Co (in place of Cu)", "note": "r²SCAN's are 1.83 Å apart. Its own record lists doubts.", "r²SCAN": 0.388, "PBEsol": 0.769, "RPBE": 0.682}, {"member": "F (in place of Cu)", "note": "r²SCAN's are 1.42 Å apart. Its own record lists doubts.", "r²SCAN": 0.991, "PBEsol": 1.094, "RPBE": 0.829}, {"member": "H (between the sites)", "note": "r²SCAN's are 4.37 Å apart. Its own record lists doubts.", "r²SCAN": 0.01, "PBEsol": 0.011, "RPBE": 0.014}, {"member": "Mg (in place of Cu)", "note": "r²SCAN's are 2.90 Å apart. Its own record lists doubts.", "r²SCAN": 0.19, "PBEsol": 0.186, "RPBE": 0.164}, {"member": "Mn (in place of Cu)", "note": "r²SCAN's are 2.06 Å apart. Its own record lists doubts.", "r²SCAN": -0.009, "PBEsol": 0.184, "RPBE": 0.119}, {"member": "Mo (in place of Cu)", "note": "r²SCAN's are 2.01 Å apart. Its own record lists doubts.", "r²SCAN": 0.647, "PBEsol": 0.604, "RPBE": 0.737}, {"member": "N (between the sites)", "note": "r²SCAN's are 1.37 Å apart. Its own record lists doubts.", "r²SCAN": 0.331, "PBEsol": 0.271, "RPBE": 0.547}, {"member": "Ni (in place of Cu)", "note": "r²SCAN's are 1.84 Å apart. Its own record lists doubts.", "r²SCAN": 0.467, "PBEsol": 0.445, "RPBE": 0.441}, {"member": "O (between the sites)", "note": "r²SCAN's are 1.35 Å apart. Its own record lists doubts.", "r²SCAN": 0.213, "PBEsol": 0.247, "RPBE": 0.41}, {"member": "P (in place of Cu)", "note": "r²SCAN's are 1.86 Å apart. Its own record lists doubts.", "r²SCAN": 0.435, "PBEsol": 0.403, "RPBE": 0.48}, {"member": "Ru (in place of Cu)", "note": "r²SCAN's are 1.91 Å apart. Its own record lists doubts.", "r²SCAN": 0.862, "PBEsol": 0.821, "RPBE": 0.907}, {"member": "S (in place of Cu)", "note": "r²SCAN's are 1.83 Å apart. Its own record lists doubts.", "r²SCAN": 0.511, "PBEsol": 0.523, "RPBE": 0.458}, {"member": "Si (in place of Cu)", "note": "r²SCAN's are 4.05 Å apart. Its own record lists doubts.", "r²SCAN": 0.017, "PBEsol": 0.009, "RPBE": 0.035}, {"member": "Ta (in place of Cu)", "note": "r²SCAN's are 2.44 Å apart. Its own record lists doubts.", "r²SCAN": 0.445, "PBEsol": 0.411, "RPBE": 0.4}, {"member": "Ti (in place of Cu)", "note": "r²SCAN's are 2.59 Å apart. Its own record lists doubts.", "r²SCAN": 0.267, "PBEsol": 0.242, "RPBE": 0.244}, {"member": "W (in place of Cu)", "note": "r²SCAN's are 2.04 Å apart. Its own record lists doubts.", "r²SCAN": 0.578, "PBEsol": 0.524, "RPBE": 0.67}], "agreement": {"margin": 0.02, "all methods": {"on_each_member's_sign": {"agree": 17, "disagree": 0, "too_close_to_tell": 4}, "on_each_pair's_order": {"agree": 178, "disagree": 21, "too_close_to_tell": 11}}, "PBEsol against r²SCAN": {"on_each_member's_sign": {"agree": 17, "disagree": 0, "too_close_to_tell": 4}, "on_each_pair's_order": {"agree": 190, "disagree": 10, "too_close_to_tell": 10}, "mean_difference": 0.0166, "mean_absolute_difference_as_percent_of_the_mean_size": 15.1, "mean_absolute_difference_in_changes_between_members_as_percent_of_their_mean_size": 27.5}, "RPBE against r²SCAN": {"on_each_member's_sign": {"agree": 17, "disagree": 0, "too_close_to_tell": 4}, "on_each_pair's_order": {"agree": 183, "disagree": 17, "too_close_to_tell": 10}, "mean_difference": 0.0382, "mean_absolute_difference_as_percent_of_the_mean_size": 21.3, "mean_absolute_difference_in_changes_between_members_as_percent_of_their_mean_size": 36.0}}}, {"quantity": "the binding energy of the closest form calculated (r²SCAN's lowest of any within 0.15 Å of the least distance), positive where the two attract, in eV", "methods_and_checks": ["Plane-wave PAW DFT in VASP 6.6.1, at 0 K and with no zero-point energy, in one periodic supercell of the ideal crystal. The learned potential PET-MAD proposed starts, and r²SCAN relaxed them. PBEsol and RPBE are single points on those structures, scaled to each one's own volume, and might themselves prefer others. All three share r²SCAN's corrections for a denser k-mesh and for elastic images. Against five measured pairs of substitutional metals in Cu and Ag, r²SCAN's mean error is 0.03 eV (29%), and it missed our mark on their differences, so close members may be out of order. It binds six measured pairs with interstitial guests in Nb and Ta 8 to 80% too weakly, which met our mark for two interstitials, and missed it for an interstitial with a substitutional guest. Compounds haven't been checked. In three tests in Al and Cu, a larger cell moved r²SCAN's values by 0.001 to 0.08 eV (2 to 60%)."], "members": [{"member": "Ag (in place of Cu)", "note": "r²SCAN's are 2.14 Å apart. Its own record lists doubts.", "r²SCAN": -0.326, "PBEsol": -0.301, "RPBE": -0.283}, {"member": "Al (in place of Cu)", "note": "r²SCAN's are 2.15 Å apart. Its own record lists doubts.", "r²SCAN": -0.278, "PBEsol": -0.299, "RPBE": -0.209}, {"member": "B (between the sites)", "note": "r²SCAN's are 1.75 Å apart. Its own record lists doubts.", "r²SCAN": 0.363, "PBEsol": 0.365, "RPBE": 0.375}, {"member": "C (between the sites)", "note": "r²SCAN's are 1.56 Å apart. Its own record lists doubts.", "r²SCAN": 0.306, "PBEsol": 0.298, "RPBE": 0.33}, {"member": "Cl (in place of Cu)", "note": "r²SCAN's are 1.95 Å apart. Its own record lists doubts.", "r²SCAN": -0.158, "PBEsol": -0.069, "RPBE": -0.243}, {"member": "Co (in place of Cu)", "note": "r²SCAN's are 1.83 Å apart. Its own record lists doubts.", "r²SCAN": 0.388, "PBEsol": 0.769, "RPBE": 0.682}, {"member": "F (in place of Cu)", "note": "r²SCAN's are 1.42 Å apart. Its own record lists doubts.", "r²SCAN": 0.991, "PBEsol": 1.094, "RPBE": 0.829}, {"member": "H (between the sites)", "note": "r²SCAN's are 2.73 Å apart. Its own record lists doubts.", "r²SCAN": -0.05, "PBEsol": -0.052, "RPBE": -0.038}, {"member": "Mg (in place of Cu)", "note": "r²SCAN's are 2.27 Å apart. Its own record lists doubts.", "r²SCAN": -0.254, "PBEsol": -0.29, "RPBE": -0.234}, {"member": "Mn (in place of Cu)", "note": "r²SCAN's are 2.06 Å apart. Its own record lists doubts.", "r²SCAN": -0.009, "PBEsol": 0.184, "RPBE": 0.119}, {"member": "Mo (in place of Cu)", "note": "r²SCAN's are 2.01 Å apart. Its own record lists doubts.", "r²SCAN": 0.647, "PBEsol": 0.604, "RPBE": 0.737}, {"member": "N (between the sites)", "note": "r²SCAN's are 1.37 Å apart. Its own record lists doubts.", "r²SCAN": 0.331, "PBEsol": 0.271, "RPBE": 0.547}, {"member": "Ni (in place of Cu)", "note": "r²SCAN's are 1.84 Å apart. Its own record lists doubts.", "r²SCAN": 0.467, "PBEsol": 0.445, "RPBE": 0.441}, {"member": "O (between the sites)", "note": "r²SCAN's are 1.35 Å apart. Its own record lists doubts.", "r²SCAN": 0.213, "PBEsol": 0.247, "RPBE": 0.41}, {"member": "P (in place of Cu)", "note": "r²SCAN's are 1.86 Å apart. Its own record lists doubts.", "r²SCAN": 0.435, "PBEsol": 0.403, "RPBE": 0.48}, {"member": "Ru (in place of Cu)", "note": "r²SCAN's are 1.91 Å apart. Its own record lists doubts.", "r²SCAN": 0.862, "PBEsol": 0.821, "RPBE": 0.907}, {"member": "S (in place of Cu)", "note": "r²SCAN's are 1.83 Å apart. Its own record lists doubts.", "r²SCAN": 0.511, "PBEsol": 0.523, "RPBE": 0.458}, {"member": "Si (in place of Cu)", "note": "r²SCAN's are 1.97 Å apart. Its own record lists doubts.", "r²SCAN": -0.121, "PBEsol": -0.129, "RPBE": 0.023}, {"member": "Ta (in place of Cu)", "note": "r²SCAN's are 2.16 Å apart. Its own record lists doubts.", "r²SCAN": 0.219, "PBEsol": 0.169, "RPBE": 0.313}, {"member": "Ti (in place of Cu)", "note": "r²SCAN's are 2.14 Å apart. Its own record lists doubts.", "r²SCAN": 0.123, "PBEsol": 0.089, "RPBE": 0.199}, {"member": "W (in place of Cu)", "note": "r²SCAN's are 2.04 Å apart. Its own record lists doubts.", "r²SCAN": 0.578, "PBEsol": 0.524, "RPBE": 0.67}], "agreement": {"margin": 0.02, "all methods": {"on_each_member's_sign": {"agree": 19, "disagree": 1, "too_close_to_tell": 1}, "on_each_pair's_order": {"agree": 181, "disagree": 20, "too_close_to_tell": 9}}, "PBEsol against r²SCAN": {"on_each_member's_sign": {"agree": 20, "disagree": 0, "too_close_to_tell": 1}, "on_each_pair's_order": {"agree": 195, "disagree": 8, "too_close_to_tell": 7}, "mean_difference": 0.0204, "mean_absolute_difference_as_percent_of_the_mean_size": 16.4, "mean_absolute_difference_in_changes_between_members_as_percent_of_their_mean_size": 21.9}, "RPBE against r²SCAN": {"on_each_member's_sign": {"agree": 19, "disagree": 1, "too_close_to_tell": 1}, "on_each_pair's_order": {"agree": 190, "disagree": 15, "too_close_to_tell": 5}, "mean_difference": 0.0607, "mean_absolute_difference_as_percent_of_the_mean_size": 25.3, "mean_absolute_difference_in_changes_between_members_as_percent_of_their_mean_size": 26.9}}}]}